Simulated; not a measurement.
{"formula": "Sr3GeO5", "space_group": "P4/ncc", "property": "point defect", "of": {"defect": "interstitial Ge"}, "method": {"name": "r²SCAN supercell at one k-point, searched from several starting structures in PBEsol, relaxed in VASP, given its energies by single points in our DFT code, corrected for its size, and set against HSE06's band edges", "program": "VASP 6.6.1 for the supercells' structures, with our DFT code for their energies, our DFT code for the band edges and the permittivity, and pydefect 0.10.1 for the correction", "known_error": "This sort of defect wasn't checked systematically, but donors' levels deeper than 0.1 eV were 0.4 eV from measured ones on average, and anion vacancies' 0.6 eV; formation energies were 0.5 eV off for Schottky and Frenkel pairs, nearly all in halides, and a like calculation of neutral oxygen vacancies was 0.8 eV off. All those tests but the oxygen vacancies' had VASP's energies for the supercells, and not our DFT code's. The cells weren't relaxed again in our DFT code, which would usually change the energies only slightly. A capture's relaxation and emission peak are more sensitive to that."}, "notes": ["Charges from +4 to −2 were calculated, in a supercell of 72 atoms whose images lie 10.0 Å apart. There, at one mean-value k-point, away from Γ, VASP relaxed 26 defect structures with PBEsol, and then, with r²SCAN, the best at each charge that the defect held. A relaxation stops, often at its first step in the second functional, once it is predicted to gain under 4 meV more in the first or 8 meV in the second, and that gain is counted. One that runs out of steps may have up to 50 meV left. The size correction (after Kumagai and Oba) uses a static permittivity of 11.0 to 14.0 by axis.", "The remaining notes are on the crystal's structure and ground state.", "The gap in r²SCAN is typically 20 to 30% too narrow, by our tests."], "structure": {"origin_choice": 2, "cell": {"a": 7.074, "c": 11.116}, "sites": [["Sr", "4c", 0.25, 0.25, 0.0114], ["Sr", "8f", 0.0558, 0.9442, 0.25], ["Ge", "4b", 0.75, 0.25, 0], ["O", "4c", 0.25, 0.25, 0.2921], ["O", "16g", 0.0755, 0.663, 0.4023]], "relaxed_in": "r²SCAN", "starting_structure": "a calculated one from the Alexandria database"}, "values": {"host_band_gap_eV": 4.62, "stable_charges": [4, 2, 0, -1, -2], "further_charges_may_be_stable": true, "transition_levels": [{"charges": "+4/+2", "above_valence_band_eV": 1.47, "below_conduction_band_eV": 3.16}, {"charges": "+2/0", "above_valence_band_eV": 2.84, "below_conduction_band_eV": 1.78}, {"charges": "0/-1", "above_valence_band_eV": 3.97, "below_conduction_band_eV": 0.65}, {"charges": "-1/-2", "above_valence_band_eV": 4.09, "below_conduction_band_eV": 0.54}], "formation_energy_with_fermi_level_at_valence_band_top_eV": {"+4": -3.96, "+3": -1.77, "+2": -1.02, "+1": 1.88, "0": 4.66, "-1": 8.63, "-2": 12.71}, "formation_energy_with_fermi_level_in_mid_gap_eV": 3.6, "growth_for_these_energies": {"favours_the_defect": "most", "chemical_potentials_from_elements_at_0_K_eV": {"Ge": 0.0}, "in_equilibrium_with": ["the phases into which the crystal would decompose, in its place", "elemental Ge"]}, "opposite_growth": {"chemical_potentials_from_elements_at_0_K_eV": {"Ge": -5.12}, "in_equilibrium_with": ["the phases into which the crystal would decompose, in its place", "O₂ gas at 1000 K and 1 bar", "solid SrO from the Materials Project", "solid Sr₂GeO₄ from the Materials Project"], "adds_to_formation_energy_eV": 5.12}, "unpaired_electrons": {"+4": 0, "+2": 0, "0": 0, "-1": 1, "-2": 0}, "capture_of_a_carrier": {"charge_before": 0, "captures": "hole", "zero_phonon_line_eV": 2.78, "relaxation_energy_eV": 1.51, "mean_phonon_energy_meV": 40, "huang_rhys_factor": null, "classical_barrier_to_nonradiative_capture_eV": 0.27, "emission_peak_if_radiative_eV": 1.27, "emission_width_at_300_K_eV": 0.72}}, "ground_state": {"method": "r²SCAN", "program": "our DFT code", "energy_above_hull_meV_per_atom": 6, "magnetic_order": "none"}, "notes_on_the_results": {"notes": ["Aligned by the mean electrostatic potential, HSE06's valence-band top lies 0.75 eV below r²SCAN's, and its conduction-band bottom 0.21 eV above r²SCAN's, whose gap is 3.67 eV with the supercell's settings. Unless it is said below, a deep level stays put while those edges move, so its depth changes by that edge's shift.", "The formation energies and levels are from single points in our DFT code with r²SCAN, at the same k-point, on the structures that VASP relaxed: the perfect cell's and the defect's at charges of +4, +3, +2, +1, 0, −1 and −2. The elements' energies are our DFT code's too, as the chemical potentials are. The structures, the spins, the orbitals that decide which states count and the relaxation that follows a capture are VASP's. So are r²SCAN's own gap and band edges above, and the energy by which the perfect crystal traps a carrier, which therefore compares only roughly with the energies here.", "The level (+4/+2) takes more than one electron at once (negative U), and there the charge +3 lies 0.72 eV higher. The level (+2/0) takes more than one electron at once, but there the charge +1 lies 0.06 eV higher, so near that a negative U isn't shown.", "At a charge of +2, it has 3 O at 1.81 to 1.98 Å, and one Sr atom has moved 1.4 Å away from it. At a charge of +4, it has 5 O at 1.75 to 1.97 Å, and 2 O atoms have moved 0.8 to 1.1 Å towards it. At a charge of 0, it has 2 O at 1.86 to 1.89 Å, and 2 Sr atoms have moved 0.8 to 0.9 Å away from it. At a charge of −1, with one unpaired electron and 41% of the atoms' spin on two Ge, it has 2 O at 1.86 to 1.88 Å, and 2 Sr atoms have moved 0.8 to 0.9 Å away from it. At a charge of −2, it has 1 O at 1.87 Å, and one O atom has moved 1.4 Å off its site.", "These energies put the crystal 6 meV per atom above its competing phases of other formulas, which is within the functional's error, so it is taken as level with them, which narrows the chemical potentials' range or fixes them.", "At a charge of 0 the defect can capture a hole from the valence-band top, which frees 2.78 eV. The atoms then move, by 8.7 amu^½ Å in mass-weighted distance, and give 1.51 eV to phonons, so the emission peaks at 1.27 eV. Of that relaxation, 0.40 eV is the correction for the cell's size, mostly for the ions' polarisation beyond it. The motion and its forces are only those within the cell. By the forces that set off that motion, the phonons' mean energy is 40 meV, and so the Huang–Rhys factor is 38. That makes the band 0.58 eV wide at half its height in the cold, and 0.72 eV at 300 K. The two states' parabolas cross 0.27 eV up, which is the classical barrier to capture without light. Any error in HSE06's gap passes into these energies. This capture is at the level (+1/0), 2.78 eV above the valence-band top and 1.84 eV below the conduction-band bottom. That isn't among the levels above, since the state at a charge of +1 misses being stable by 0.06 eV where it comes nearest. In that state, with one unpaired electron and 53% of the atoms' spin on one Ge, it has 2 O at 1.79 to 2.05 Å, and one Sr atom has moved 0.9 Å away from it. Stiff modes rule the phonons' mean energy, and far softer ones the atoms' motion, so that Huang–Rhys factor can't be trusted. The hole is taken from its band's edge, though by this method it first traps itself in this crystal, by 0.84 eV, which would lower the zero-phonon line by as much. In our tests in GaN, this method's emission peaks were 0.15 to 0.9 eV too low.", "O₂ is taken as no richer than at 1000 K and 1 bar, and all else is at 0 K. With the Fermi level less than 0.99 eV above the valence-band top its energy is below zero, so it would form until it had pushed the Fermi level back.", "The size correction reaches 2.8 eV, so the energy at a charge of +4 and +3 is less sure. By this method, the last electron at a charge of −2 is bound hardly more deeply, if at all, than one that traps itself in the perfect crystal, which gains 0.43 eV with its self-interaction avoided. So it may belong or pass to the host, and that charge may not be stable. The charge −1 is stable by only 0.06 eV, which is within this method's error, so it may not be stable at all. Each charge's spin was chosen at a k-point that splits degenerate levels, and in PBEsol unless another came close there, so a higher one may be the true one. Only its likeliest places were calculated, so a lower one may have been missed. Only the nearest neighbours are listed, so longer bonds may be left out. HSE06 often makes so wide a gap too narrow, by a few tenths of an eV or, in the widest, by over 2 eV, so levels may lie further from one edge or both than is given, and one just inside the true gap may be missed. The edges' error also passes into the formation energies of charged states, and of those with a shallow or localised carrier."]}, "run_times": {"this_property": ["Our DFT code, r²SCAN single point (36 atoms, 16 k-points): 12 s on 4 vCPUs (Intel Xeon).", "Our DFT code, HSE06 single point with band energies (36 atoms, 18 k-points, bands at 1 k-point): 2.5 min on 16 vCPUs (Intel Xeon).", "Our DFT code, r²SCAN single point with band energies (36 atoms, 32 k-points, bands at 4 k-points): 21 s on 4 vCPUs (Intel Xeon).", "Our DFT code, r²SCAN DFPT Γ-point phonons, permittivity and Born charges with their ground state (36 atoms, 16 k-points, further k-points of its own for the field's response): 1.8 min on 16 vCPUs (AMD EPYC).", "pydefect, finite-size charge corrections, 29 runs: 2 to 3 s each on 4 vCPUs, summing to 74 s.", "Our DFT code, r²SCAN single point, 8 runs (1 k-point): from 18 s (72 atoms) to 53 s (73 atoms, spin-polarised, charged cell) on 4 vCPUs (Intel Xeon), summing to 4.5 min.", "Its runs, timed or not, include those on the perfect crystal, and any on an element, but not those behind its hull of competing phases."]}}